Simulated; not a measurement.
{"formula": "Ga2AlSb3", "space_group": "I-4m2", "property": "surface energy and band edges", "of": {"face": "(1 0 0)", "termination": "Ga2AlSb3, with Ga2AlSb3 at 2.16 Å beneath it as cut"}, "method": {"name": "r²SCAN+rVV10 on a slab, with HSE06 for the band edges that are marked so", "program": "dft", "known_error": "In our tests on ten faces, ionisation energies were on average 0.4 eV off in HSE06 and 0.8 in r²SCAN, and up to 1.1 and 1.7 too low (MgO), and seven faces' affinities 0.3 and 0.4 eV off on average, and up to 0.9 and 1.2; the surface energy is untested."}, "notes": ["The cut breaks 5.0 Ga–Sb (2.65 Å) and 2.5 Al–Sb (2.66 Å) bonds per nm², for the two new faces together.", "The slab is bare and stoichiometric. A learned potential (PET-OMat) chose its cut and starting positions, from which r²SCAN+rVV10 relaxed it, with its middle held. A reconstruction may have been missed.", "The remaining notes are on the crystal's structure and ground state.", "Without spin–orbit coupling, a narrow gap in r²SCAN+rVV10 of a compound of Sb, Te, Hg or Tl can be too wide as well as too narrow.", "With spin–orbit coupling a gap in r²SCAN+rVV10 is usually too narrow, so it needn't be nearer the real one than the gap without."], "structure": {"cell": {"a": 4.329, "c": 18.37}, "sites": [["Ga", "4e", 0, 0, 0.3328], ["Al", "2a", 0, 0, 0], ["Sb", "2c", 0, 0.5, 0.25], ["Sb", "4f", 0, 0.5, 0.584]], "relaxed_in": "r²SCAN+rVV10", "starting_structure": "a guess, made by putting other elements into another crystal's structure, and relaxing or resizing it with learned potentials", "slab": {"atoms": 48, "thickness_A": 17.3, "surface_cell": {"a": 4.33, "b": 18.37, "gamma": 90.0}}}, "values": {"surface_energy_J_per_m2": 0.72, "ionisation_energy_eV": 4.79, "electron_affinity_eV": 3.95, "ionisation_energy_hse06_eV": 4.93, "electron_affinity_hse06_eV": 3.75, "gap_at_face_eV": 0.84, "tensile_surface_stress_averaged_over_directions_N_per_m": 0.5, "outer_atoms_move_out_from_slab_middle_A": {"Ga": -0.51, "Al": -0.49, "Sb": 0.27}}, "ground_state": {"method": "r²SCAN+rVV10", "program": "dft", "energy_above_hull_meV_per_atom": 3, "magnetic_order": "none"}, "notes_on_the_results": {"notes": ["The values leave out spin–orbit coupling, which takes the crystal's gap from 0.84 to 0.63 eV, and can move both band edges."]}, "run_times": {"this_property": ["The learned potential PET-OMat, first guess at the structure, which DFT may not use (6 atoms): 15 s on 4 vCPUs (Intel Xeon).", "The learned potential PET-OMat, screening and relaxations of candidate slabs, 4 runs (at most 128 atoms): from 28 s (1 face) to 2.9 min (13 faces) on 16 vCPUs, summing to 5.0 min.", "r²SCAN+rVV10 relaxation in a fixed cell, 6 runs (cell with vacuum): from 20 s (24 atoms, 16 k-points, 4 steps) to 2.1 min (48 atoms, 12 k-points, 5 steps) on 16 vCPUs (AMD EPYC), summing to 5.2 min.", "r²SCAN+rVV10 single point, 16 runs: from 10 s (6 atoms, 224 k-points) to 3.4 min (36 atoms, 78 k-points, cell with vacuum) on 16 vCPUs (AMD EPYC), summing to 14 min.", "r²SCAN+rVV10 single point, 5 runs: from 19 s (6 atoms, 168 k-points) to 1.9 min (6 atoms, 1,248 k-points) on 4 vCPUs (AMD EPYC), summing to 3.7 min.", "r²SCAN+rVV10 single point with band energies, 3 runs (cell with vacuum): from 50 s (36 atoms, 25 k-points, bands at 20 k-points) to 1.9 min (48 atoms, 15 k-points, bands at 14 k-points) on 16 vCPUs (AMD EPYC), summing to 4.3 min.", "r²SCAN+rVV10 single point with band energies (6 atoms, 147 k-points, bands at 1 k-point): 8 s on 4 vCPUs (AMD EPYC).", "HSE06 single point with band energies (6 atoms, 147 k-points, bands at 3 k-points): 38 s on 16 vCPUs (AMD EPYC).", "HSE06 single point, 3 runs (cell with vacuum): from 6.7 min (24 atoms, 9 k-points) to 26 min (30 atoms, 6 k-points) on 16 vCPUs (AMD EPYC), summing to 42 min.", "Together these used 19 vCPU-hours.", "These runs were for 5 cuts of its faces together."]}}